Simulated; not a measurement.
{"formula": "Ag2ZnSnS4", "space_group": "I-4", "property": "self-trapping of a carrier as a small polaron", "of": {"carrier": "electron"}, "method": {"name": "r²SCAN supercell at one k-point, searched from several distortions in PBEsol, with the carrier's self-interaction avoided by taking its energy from an orbital of the distorted, neutral cell and its forces from a run with a twentieth of it, and corrected for the cell's size", "program": "VASP 6.6.1, with our DFT code for the permittivities, and pydefect 0.10.1 for the correction", "known_error": "In 34 cases in oxides and halides, of which only three were free holes, it agreed with measurement on whether a carrier traps itself."}, "notes": ["The supercell has 48 atoms, and its images lie 10.7 Å apart. In that cell, at one mean-value k-point, away from Γ, VASP relaxed one starting distortion with PBEsol, and then with r²SCAN the lowest that stayed localised. In r²SCAN, at that k-point, the undistorted cell's lowest empty orbital is 57% on S, 23% on Sn, 14% on Ag and 6% on Zn, counting only what lies within spheres about the atoms, which would miss much of it if it is s-like. The electron's level is the energy of the lowest empty orbital of the distorted, neutral cell.", "A starting distortion around a single atom was calculated for Sn, and for no other element.", "The values leave out spin–orbit coupling.", "The remaining notes are on the crystal's structure and ground state.", "r²SCAN puts Cu's and Ag's filled d levels too high, so such a compound's gap is typically 0.6 to 1.1 eV too narrow, and can close."], "values": {"trapping_energy_eV": 0.0}, "structure": {"cell": {"a": 5.818, "c": 10.861}, "sites": [["Ag", "2a", 0, 0, 0], ["Ag", "2c", 0, 0.5, 0.25], ["Zn", "2b", 0, 0, 0.5], ["Sn", "2d", 0, 0.5, 0.75], ["S", "8g", 0.2238, 0.2448, 0.6213]], "relaxed_in": "r²SCAN", "starting_structure": "a calculated one from the Alexandria database"}, "ground_state": {"method": "r²SCAN", "program": "our DFT code", "energy_above_hull_meV_per_atom": 0, "magnetic_order": "none"}, "notes_on_the_results": {"notes": ["A localised electron is only metastable, and costs 0.54 eV more than a free one at the conduction-band bottom. So the trapping energy is given as 0. Its level lies 0.04 eV above that edge, and the distortion costs 0.50 eV.", "26% of its orbital is on one Sn, with 50% in all on four S nearby. The Sn's 4 bonds to S, of 2.42 Å, lengthen by 0.14 Å.", "These energies already include pydefect's correction for the cell's small size, mostly for the ions' polarisation beyond it. It lowers the electron's energy by 0.08 eV and deepens its level by 0.16 eV, but those parts depend on the supercell, and only the totals belong to the crystal. The correction uses a high-frequency permittivity of 6.7 to 6.8 by axis, and a static permittivity of 9.5 to 9.9 by axis."]}, "run_times": {"this_property": ["Our DFT code, r²SCAN single point (8 atoms, 4×4×4 k-mesh): 9 s on 4 vCPUs (AMD EPYC).", "Our DFT code, r²SCAN DFPT Γ-point phonons, permittivity and Born charges with their ground state (8 atoms, 128 k-points, 432-point k-mesh for the density and further k-points of its own for the field's response): 92 s on 16 vCPUs (AMD EPYC).", "pydefect, finite-size charge corrections, 2 runs: 2 to 4 s each on 4 vCPUs (Intel Xeon)."]}}